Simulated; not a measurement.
{"formula": "PtCrTiO6", "space_group": "P4_2nm", "property": "Bader charges", "method": {"name": "r²SCAN, with Bader's analysis of the density", "program": "our DFT code", "known_error": "In our tests on over 100 crystals, our DFT code's and VASP's mean charges of an element differed by 0.01 e in the median, and by about 0.3 e at most, in perchlorates, where our DFT code's match a calculation with all the electrons."}, "notes": ["A Bader charge is not an oxidation state: in a salt it's usually smaller, and in an alloy it also counts how the atoms share the space.", "Our own script averages the atoms' charges, and gives any maximum of the density on a bond between two like atoms of a non-metal or metalloid to those atoms.", "Electrons between the atoms, as in an electride, count as an atom's unless the density has a maximum there.", "The values leave out spin–orbit coupling.", "The remaining notes are on the crystal's structure and ground state.", "Without a U, r²SCAN can turn an insulating oxide or halide with moments into a metal.", "r²SCAN can give a metal moments that are too large, or that the real one lacks, and can choose the wrong order."], "values": {"mean_charges_e": {"Pt": 1.76, "Cr": 2.07, "Ti": 2.37, "O": -1.03}, "mean_basin_volumes_Å3": {"Pt": 12.1, "Cr": 6.9, "Ti": 6.8, "O": 11.1}}, "structure": {"cell": {"a": 4.529, "c": 8.999}, "sites": [["Pt", "2a", 0, 0, 0], ["Cr", "2a", 0, 0, 0.3352], ["Ti", "2a", 0, 0, 0.6659], ["O", "4c", 0.1938, 0.1938, 0.1733], ["O", "4c", 0.1913, 0.1913, 0.5008], ["O", "4c", 0.2032, 0.2032, 0.8295]], "relaxed_in": "r²SCAN", "starting_structure": "a calculated one from the Alexandria database"}, "ground_state": {"method": "r²SCAN", "program": "our DFT code", "energy_above_hull_meV_per_atom": 25, "magnetic_order": "ferromagnetic"}, "run_times": {"this_property": ["Our DFT code, r²SCAN single point with Bader charges (18 atoms, 512 k-points, spin-polarised): 39 s on 16 vCPUs (AMD EPYC)."]}}